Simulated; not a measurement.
{"formula": "ThB4O8", "space_group": "C2/c", "property": "orbital make-up of the electronic states", "method": {"name": "r²SCAN, with Löwdin's projections of the states", "program": "our DFT code", "known_error": "In our tests on 61 crystals, our DFT code and VASP agreed within 0.05 eV on a centre and 1 point on a share nine times in ten, but another choice of orbitals often changes a share by 10 to 60% of itself, and typically moves a centre by 0.1 eV, or by 0.3 for an early metal's d and 0.7 for a metal's p."}, "notes": ["Our DFT code projects the states on free atoms' orbitals, made orthogonal by Löwdin's method, and our own script averages over energy, so counts and shares are approximate.", "A shell's centre is the mean energy of the middle 80% of its filled states, over all its element's atoms, and its marks are the means around their 10% and 90% points. Its count includes its share of the bonds, so a formally empty shell has one too.", "What a shell has below the lowest energy that is counted, as in the 2s bands of N, O and F, is left out, so its count can be short.", "Energies are from the valence-band top, and states are counted down to −12 eV. A shell may have gaps between its marks, so its centre is a mean and needn't be a level. Weight in a distant band can pull a mark far out, and the centre too.", "The shares of the highest filled and the lowest empty state are means over any states that are degenerate with them. Those within 0.3 eV can differ, since a flatter band nearby can outweigh that state.", "In reality the 5f states of Th are much changed by spin–orbit coupling and by correlation, which are left out, so their figures are only a rough guide.", "The rest of the states lies in shells that aren't named, such as most elements' outer s, or in no orbital, as between the atoms. Most metals' empty p shells aren't projected on, so their neighbours' counts and shares take in part of that weight.", "The d shell of Th is wide enough to take in part of the neighbours' states, so its weight in the filled states can be too high.", "The f shell of Th is empty in the free atom, so its count is mixed in from other states, and its weight in the filled states depends much on the projection.", "r²SCAN puts the empty f levels of Th too low, so their share of the lowest empty states can be too high.", "These states are calculated without spin–orbit coupling, which would split Th 5f and Th 6d.", "The remaining notes are on the crystal's structure and ground state.", "The gap in r²SCAN is typically 20 to 30% too narrow, by our tests."], "structure": {"cell": {"a": 16.124, "b": 4.202, "c": 7.317, "beta": 114.66}, "sites": [["Th", "4e", 0, 0.1904, 0.25], ["B", "8f", 0.1413, 0.3104, 0.9924], ["B", "8f", 0.196, 0.1977, 0.7046], ["O", "8f", 0.0523, 0.237, 0.9873], ["O", "8f", 0.133, 0.1973, 0.798], ["O", "8f", 0.1572, 0.3504, 0.5109], ["O", "8f", 0.2161, 0.1444, 0.1676]], "relaxed_in": "r²SCAN", "starting_structure": "a calculated one from the Materials Project"}, "values": {"filled_shells": {"Th 6d": {"electrons_per_atom": 1.3, "centre_eV": -3.15, "lower_mark_eV": -6.0, "upper_mark_eV": -1.2}, "Th 5f": {"electrons_per_atom": 0.6, "centre_eV": -2.02, "lower_mark_eV": -4.9, "upper_mark_eV": -0.6}, "B 2p": {"electrons_per_atom": 1.1, "centre_eV": -5.89, "lower_mark_eV": -8.3, "upper_mark_eV": -2.9}, "O 2p": {"electrons_per_atom": 4.8, "centre_eV": -3.29, "lower_mark_eV": -7.8, "upper_mark_eV": -0.6}}, "shares_within_0.3_eV_of_the_valence_band_top_percent": {"O 2p": 95, "Th 5f": 1, "Th 6d": 1, "B 2p": 1, "the rest": 2}, "shares_within_0.3_eV_of_the_conduction_band_bottom_percent": {"Th 5f": 94, "Th 6d": 3, "O 2p": 2, "B 2p": 1, "the rest": 1}, "shares_of_the_highest_filled_state_percent": {"O 2p": 98, "Th 6d": 1, "the rest": 1}, "shares_of_the_lowest_empty_state_percent": {"Th 5f": 96, "Th 6d": 1, "O 2p": 1, "B 2p": 1, "the rest": 1}}, "ground_state": {"method": "r²SCAN", "program": "our DFT code", "energy_above_hull_meV_per_atom": 0, "magnetic_order": "none"}, "run_times": {"this_property": ["Our DFT code, r²SCAN single point with density of states (26 atoms, 144 k-points, 1,764-point k-mesh for the density of states): 56 s on 16 vCPUs (AMD EPYC)."]}}